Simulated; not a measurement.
{"formula": "Tl2PbHgBr4", "space_group": "C2/m", "property": "band gap", "method": {"name": "HSE06, without phonons or spin–orbit coupling, but for the values that name the coupling", "program": "dft", "known_error": "In our tests on ten halides of Tl or Pb, HSE06 without spin–orbit coupling missed the measured gap by 0.3 eV on average, either way."}, "notes": ["The change that spin–orbit coupling makes to the gap is from HSE06 made self-consistent with it.", "If this is a halide perovskite, its gap with the coupling is far too narrow: in our tests by 0.5 eV with germanium, and in static cubic cells by 1.1 to 2.1 with tin and 1.5 with lead.", "Coordinates of k are in the reciprocal axes of the conventional cell."], "values": {"band_gap_eV": 2.22, "gap_type": "indirect", "valence_top_at": "Γ", "conduction_bottom_at": "zone-boundary point k = (0.5, 0.5, −0.5)", "least_direct_gap_eV": 2.7, "least_direct_gap_at": "zone-boundary point k = (0.5, 0.5, −0.5)", "band_gap_with_spin_orbit_eV": 2.03, "least_direct_gap_with_spin_orbit_eV": 2.48}, "structure": {"cell": {"a": 13.161, "b": 4.549, "c": 9.378, "beta": 111.14}, "sites": [["Tl", "4i", 0.1867, 0, 0.6984], ["Pb", "2a", 0, 0, 0], ["Hg", "2d", 0, 0.5, 0.5], ["Br", "4i", 0.1506, 0, 0.3273], ["Br", "4i", 0.3713, 0, 0.0673]], "relaxed_in": "r²SCAN+rVV10", "starting_structure": "a calculated one from the Alexandria database"}, "ground_state": {"method": "r²SCAN+rVV10", "program": "dft", "energy_above_hull_meV_per_atom": 41, "band_gap_eV": 2.02, "band_gap_with_spin_orbit_eV": 1.82, "magnetic_order": "none"}, "run_times": {"this_property": ["HSE06 single point with band energies, 2 runs (8 atoms): 10 s (20 k-points, bands at 2 k-points) and 17 s (36 k-points, bands at 6 k-points) on 16 vCPUs (Intel Xeon).", "HSE06+SOC single point with band energies (8 atoms, 20 k-points, bands at 2 k-points): 2.1 min on 16 vCPUs (Intel Xeon).", "Together these used 42 vCPU-minutes."]}}